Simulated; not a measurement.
{"formula": "Zr2Ga3", "space_group": "Fdd2", "property": "surface energy and work function", "of": {"face": "(1 1 1)", "terminations": ["Zr, with Ga at 0.33 Å beneath it as cut", "2 Ga, with Zr at 0.20 Å beneath it as cut"]}, "method": {"name": "r²SCAN on a slab", "program": "dft", "known_error": "In our r²SCAN tests, work functions were 0.2 eV too low on average and up to 0.7 (37 faces of 16 crystals), and five elements' mean surface energies within 21% of measurement; compounds' are untested."}, "notes": ["The surface stress is rough: in our test on one face of a metal, it went from 0.8 to 1.9 N/m with the mesh and the thickness.", "The slab's two sides differ, so its energy and stress are their means, and any pair of numbers is in the order of the terminations.", "The slab is bare and stoichiometric. A learned potential (PET-OMat) chose its cut and starting positions, from which r²SCAN relaxed it, with its middle held. A reconstruction may have been missed, and no other thickness was tried."], "values": {"mean_surface_energy_J_per_m2": 1.84, "work_function_eV": [3.71, 4.46], "mean_tensile_surface_stress_averaged_over_directions_N_per_m": 2.1, "outer_atoms_move_out_from_slab_middle_A": [{"Zr": -0.13}, {"Ga": 0.07}]}, "structure": {"cell": {"a": 9.459, "b": 13.804, "c": 5.497}, "sites": [["Zr", "16b", 0.0714, 0.198, 0], ["Ga", "8a", 0, 0, 0.1412], ["Ga", "16b", 0.0703, 0.1169, 0.5093]], "relaxed_in": "r²SCAN", "starting_structure": "a calculated one from the Materials Project", "slab": {"atoms": 30, "thickness_A": 13.5, "surface_cell": {"a": 5.47, "b": 7.43, "gamma": 100.7}}}, "ground_state": {"method": "r²SCAN", "program": "dft", "energy_above_hull_meV_per_atom": 0, "magnetic_order": "none"}, "notes_on_the_results": {"notes": ["The cut breaks 27.5 Zr–Ga (2.83 to 3.18 Å), 10.0 Zr–Zr (3.38 to 3.67 Å) and 5.0 Ga–Ga (2.67 to 2.74 Å) bonds per nm², for the two new faces together.", "Another cut of this face gives 1.77 J/m², as the mean of its two sides."]}, "run_times": {"this_property": ["The learned potential PET-OMat, first guess at the structure, which DFT may not use (10 atoms): 8 s on 4 vCPUs (Intel Xeon).", "The learned potential PET-OMat, screening and relaxations of candidate slabs, 3 runs (at most 112 atoms): from 43 s (1 face) to 5.0 min (12 faces) on 16 vCPUs (AMD EPYC), summing to 6.7 min.", "r²SCAN relaxation in a fixed cell, 5 runs (cell with vacuum): from 39 s (20 atoms, 49 k-points, 5 steps) to 79 s (30 atoms, 35 k-points, 5 steps) on 16 vCPUs (AMD EPYC), summing to 5.0 min.", "r²SCAN single point, 9 runs: from 19 s (10 atoms, 10×10×10 k-mesh) to 98 s (30 atoms, 80 k-points, cell with vacuum) on 16 vCPUs (AMD EPYC), summing to 7.8 min.", "Together these used 5.2 vCPU-hours.", "These runs were for 5 cuts of its faces together."]}}